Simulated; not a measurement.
{"formula": "ScAlGe", "space_group": "Cmcm", "property": "Bader charges", "method": {"name": "r²SCAN, with Bader's analysis of the density", "program": "our DFT code", "known_error": "In our tests on over 100 crystals, our DFT code's and VASP's mean charges of an element differed by 0.01 e in the median, and by about 0.3 e at most, in perchlorates, where our DFT code's match a calculation with all the electrons."}, "notes": ["A Bader charge is not an oxidation state: in a salt it's usually smaller, and in an alloy it also counts how the atoms share the space.", "Our own script averages the atoms' charges, and gives any maximum of the density on a bond between two like atoms of a non-metal or metalloid to those atoms.", "Electrons between the atoms, as in an electride, count as an atom's unless the density has a maximum there."], "structure": {"cell": {"a": 3.92, "b": 9.923, "c": 5.513}, "sites": [["Sc", "4c", 0, 0.3127, 0.25], ["Al", "4a", 0, 0, 0], ["Ge", "4c", 0, 0.6154, 0.25]], "relaxed_in": "r²SCAN", "starting_structure": "a calculated one from the Materials Project"}, "values": {"mean_charges_e": {"Sc": 1.48, "Al": 0.76, "Ge": -2.24}, "mean_basin_volumes_Å3": {"Sc": 11.8, "Al": 13.6, "Ge": 28.3}}, "ground_state": {"method": "r²SCAN", "program": "our DFT code", "energy_above_hull_meV_per_atom": 0, "magnetic_order": "none"}, "run_times": {"this_property": ["Our DFT code, r²SCAN single point with Bader charges (6 atoms, 900 k-points): 22 s on 4 vCPUs (Intel Xeon)."]}}